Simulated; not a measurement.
{"formula": "Y2NiB4O10", "space_group": "P2_1/c", "property": "phonon spectrum", "method": {"name": "harmonic phonons by finite displacements in r²SCAN+U", "program": "The DFT code for the forces and phonopy 4.13 for the interpolation, with our own scripts for the force constants and sums", "known_error": "In our tests of r²SCAN on magnetic insulators, mostly with a U, the highest optical frequency at Γ, without any longitudinal shift, was typically 1% from the measured one and at worst 35% (17 crystals), and the entropy, which lacks the spins' part, up to 22% too low (4)."}, "notes": ["The force constants are from frozen waves at 8 distinct wavevectors, on a superlattice that is at least 9 Å across.", "The LO–TO splitting is from Born charges and ε∞ found by perturbation theory with PBEsol+U, on the crystal as relaxed in PBEsol+U, with a U of 6.2 eV on Ni, so the longitudinal modes and the highest frequency are less sure than the rest.", "The optical frequencies at Γ are without the shift of the longitudinal modes.", "On a superlattice under 10 Å across the displacements may be off by 5% or more, since it has few of the long waves on which they rest.", "The sums over the modes are given whether or not the crystal survives to each temperature, and leave out anharmonicity, thermal expansion and the spins' part.", "An instability between the calculated wavevectors could be missed, as could a weak one to a uniform strain.", "The Debye temperature is that of a Debye spectrum with the same mean frequency, and can lie far from the usual one, which rests on the sound waves.", "The dispersion's lines are in the reciprocal axes of the conventional cell, and run from Γ up to the wave that doubles the primitive cell. A point with * is interpolated, which is least sure for the lowest branches, and can make a real mode imaginary. At ζ = 0 the longitudinal modes have their shift for that direction. On a superlattice under 10 Å across, a low mode with * can be off by half or more, as one was in our test of HfVGe. Only the lowest and the highest modes are listed, and … stands for the rest.", "Wavevectors q are in the reciprocal axes of the conventional cell.", "The remaining notes are on the crystal's structure and ground state.", "In our tests on oxides of divalent Mn or Ni, the gap in r²SCAN with a U was mostly too narrow, by up to 1.8 eV.", "r²SCAN+U can choose the wrong magnetic order, or give one to a crystal that really has none."], "caution": "The crystal's structure or ground state is in some doubt; see the notes after the results.", "values": {"has_imaginary_modes": false, "highest_frequency_cm-1": 1317, "optical_frequencies_at_gamma_cm-1": [137, 143, 145, 147, 158, 159, 182, 187, 204, 209, 215, 217, 227, 235, 248, 252, 257, 265, 266, 268, 283, 287, 290, 306, 324, 334, 336, 341, 343, 365, 371, 379, 386, 399, 400, 409, 414, 414, 429, 431, 455, 465, 466, 467, 474, 484, 500, 501, 514, 515, 572, 574, 578, 585, 594, 620, 625, 626, 641, 644, 644, 667, 671, 671, 710, 721, 722, 722, 723, 741, 741, 744, 770, 776, 786, 792, 802, 804, 818, 873, 883, 901, 913, 921, 923, 929, 952, 967, 986, 992, 1000, 1056, 1057, 1078, 1095, 1102, 1110, 1121, 1144], "highest_longitudinal_frequency_at_gamma_cm-1": 1304, "frequencies_at_zone_boundary_cm-1": {"q = (0, 0, 1/2)": [87, 87, 92, 92, 146, 146, 155, 155, 165, 165, 180, 180, 194, 194, 232, 232, 238, 238, 253, 253, 275, 275, 285, 285, 300, 300, 311, 311, 339, 339, 362, 362, 364, 364, 380, 380, 394, 394, 413, 413, 420, 420, 437, 437, 446, 446, 492, 492, 494, 494, 512, 512, 530, 530, 587, 587, 594, 594, 612, 612, 627, 627, 648, 648, 676, 676, 704, 704, 709, 709, 724, 724, 747, 747, 773, 773, 783, 783, 813, 813, 852, 852, 889, 889, 893, 893, 920, 920, 976, 976, 984, 984, 993, 993, 1064, 1064, 1083, 1083, 1113, 1113, 1131, 1131], "q = (0, 1/2, 0)": [100, 100, 108, 108, 144, 144, 154, 154, 173, 173, 187, 187, 188, 188, 237, 237, 240, 240, 252, 252, 266, 266, 271, 271, 300, 300, 324, 324, 338, 338, 352, 352, 365, 365, 369, 369, 400, 400, 422, 422, 428, 428, 443, 443, 463, 463, 471, 471, 489, 489, 520, 520, 534, 534, 574, 574, 586, 586, 620, 620, 626, 626, 644, 644, 677, 677, 697, 697, 718, 718, 733, 733, 742, 742, 758, 758, 784, 784, 823, 823, 832, 832, 864, 864, 915, 915, 923, 923, 952, 952, 990, 990, 1005, 1005, 1062, 1062, 1096, 1096, 1116, 1116, 1133, 1133], "q = (0, 1/2, 1/2)": [116, 116, 120, 120, 136, 136, 140, 140, 178, 178, 188, 188, 205, 205, 208, 208, 237, 237, 253, 253, 276, 276, 281, 281, 304, 304, 330, 330, 332, 332, 335, 335, 354, 354, 389, 389, 402, 402, 416, 416, 419, 419, 446, 446, 469, 469, 477, 477, 481, 481, 504, 504, 533, 533, 588, 588, 593, 593, 622, 622, 629, 629, 638, 638, 653, 653, 715, 715, 723, 723, 724, 724, 744, 744, 770, 770, 778, 778, 824, 824, 843, 843, 870, 870, 888, 888, 925, 925, 957, 957, 989, 989, 1004, 1004, 1077, 1077, 1084, 1084, 1118, 1118, 1128, 1128], "q = (1/2, 0, 0)": [129, 139, 144, 155, 164, 165, 170, 170, 182, 184, 194, 197, 202, 208, 213, 222, 226, 226, 231, 251, 259, 266, 281, 291, 298, 298, 309, 318, 326, 328, 329, 350, 364, 371, 374, 376, 385, 388, 398, 402, 416, 427, 446, 457, 464, 466, 480, 481, 482, 490, 514, 518, 526, 566, 569, 572, 583, 592, 628, 633, 633, 650, 652, 654, 661, 668, 682, 708, 711, 718, 722, 726, 735, 739, 744, 750, 754, 782, 791, 799, 804, 806, 871, 878, 904, 912, 917, 919, 928, 933, 943, 955, 961, 962, 1039, 1079, 1080, 1122, 1156, 1165, 1170, 1317], "q = (1/2, 1/2, 0)": [130, 130, 156, 156, 163, 163, 171, 171, 182, 182, 200, 200, 210, 210, 216, 216, 230, 230, 244, 244, 265, 265, 275, 275, 288, 288, 316, 316, 325, 325, 335, 335, 352, 352, 382, 382, 399, 399, 404, 404, 424, 424, 441, 441, 458, 458, 475, 475, 500, 500, 531, 531, 538, 538, 568, 568, 584, 584, 619, 619, 642, 642, 648, 648, 678, 678, 698, 698, 715, 715, 730, 730, 740, 740, 747, 747, 760, 760, 784, 784, 828, 828, 876, 876, 895, 895, 918, 918, 928, 928, 957, 957, 965, 965, 1055, 1055, 1100, 1100, 1158, 1158, 1243, 1243], "q = (1/2, 0, 1/2)": [138, 138, 155, 155, 158, 158, 181, 181, 182, 182, 193, 193, 206, 206, 224, 224, 232, 232, 240, 240, 254, 254, 294, 294, 302, 302, 310, 310, 326, 326, 338, 338, 362, 362, 365, 365, 383, 383, 408, 408, 422, 422, 445, 445, 454, 454, 484, 484, 498, 498, 522, 522, 534, 534, 575, 575, 596, 596, 606, 606, 637, 637, 659, 659, 671, 671, 699, 699, 710, 710, 723, 723, 745, 745, 747, 747, 774, 774, 803, 803, 830, 830, 861, 861, 879, 879, 911, 911, 931, 931, 963, 963, 966, 966, 1057, 1057, 1090, 1090, 1157, 1157, 1258, 1258], "q = (1/2, 1/2, 1/2)": [143, 143, 153, 153, 162, 162, 171, 171, 185, 185, 191, 191, 207, 207, 220, 220, 240, 240, 244, 244, 259, 259, 285, 285, 297, 297, 314, 314, 327, 327, 330, 330, 351, 351, 376, 376, 385, 385, 411, 411, 416, 416, 456, 456, 460, 460, 478, 478, 485, 485, 522, 522, 536, 536, 585, 585, 597, 597, 612, 612, 635, 635, 638, 638, 658, 658, 718, 718, 721, 721, 728, 728, 741, 741, 749, 749, 758, 758, 810, 810, 828, 828, 869, 869, 871, 871, 923, 923, 929, 929, 952, 952, 974, 974, 1064, 1064, 1078, 1078, 1200, 1200, 1213, 1213]}, "dispersion_cm-1": {"(ζ, 0, 0)": {"ζ = 0": [0, 0, 0, 137, 143, 146, 147, 158, 159, 182, 191, 206, 209, 215, 217, 227, 235, "…", 1095, 1102, 1110, 1121, 1304], "ζ = 1/4*": [87, 92, 136, 141, 151, 153, 158, 163, 166, 181, 187, 200, 205, 215, 218, "…", 1109, 1139, 1141, 1145, 1311], "ζ = 1/2": [129, 139, 144, 155, 164, 165, 169, 170, 181, 184, 194, 197, 202, 208, 213, "…", 1122, 1156, 1165, 1170, 1317]}, "(0, ζ, 0)": {"ζ = 0": [0, 0, 0, 137, 145, 145, 147, 158, 159, 183, 187, 204, 209, 215, 217, 229, 235, "…", 1098, 1110, 1116, 1121, 1144], "ζ = 1/4*": [55, 59, 93, 125, 143, 145, 150, 154, 163, 178, 183, 191, 200, 212, 227, "…", 1097, 1112, 1116, 1125, 1141], "ζ = 1/2": [100, 100, 108, 108, 144, 144, 154, 154, 173, 173, 187, 187, 188, 188, 237, 237, 240, 240, 252, 252, 266, 266, 271, 271, 300, 300, 324, 324, 338, 338, "…", 1005, 1005, 1062, 1062, 1096, 1096, 1116, 1116, 1133, 1133]}, "(0, 0, ζ)": {"ζ = 0": [0, 0, 0, 137, 143, 146, 147, 158, 159, 182, 187, 207, 209, 215, 217, 227, 235, "…", 1095, 1102, 1110, 1121, 1145], "ζ = 1/4*": [46, 46, 81, 123, 129, 147, 149, 159, 163, 180, 187, 193, 200, 207, 224, "…", 1093, 1104, 1119, 1119, 1141], "ζ = 1/2": [87, 87, 92, 92, 146, 146, 155, 155, 165, 165, 180, 180, 195, 195, 232, 232, 238, 238, 253, 253, 275, 275, 285, 285, 300, 300, 311, 311, 339, 339, "…", 993, 993, 1064, 1064, 1083, 1083, 1113, 1113, 1131, 1131]}}, "density_of_states": {"bin_width_cm-1": 100, "percent_of_modes": [1, 11, 12, 12, 12, 8, 9, 12, 7, 8, 4, 3, 1, 0]}, "mean_frequency_cm-1": 557, "mean_frequency_by_element_cm-1": {"Y": 200, "Ni": 242, "B": 819, "O": 556}, "debye_temperature_of_the_mean_frequency_K": 1069, "widest_gap_cm-1": 33, "branch_groups": [{"branches": 94, "range_cm-1": [0, 1006], "kinetic_energy_percent": {"O": 61, "B": 20, "Y": 13}}, {"branches": 8, "range_cm-1": [1039, 1317], "kinetic_energy_percent": {"B": 70, "O": 30}}], "zero_point_energy_meV_per_atom": 103.7, "vibrational_free_energy_meV_per_atom": {"50 K": 104, "100 K": 103, "200 K": 99, "298 K": 90, "600 K": 33, "1000 K": -92}, "vibrational_entropy_J_per_K_mol_atoms": {"50 K": 0.3, "100 K": 1.9, "200 K": 6.6, "298 K": 11.5, "600 K": 24.1, "1000 K": 35.5}, "isochoric_heat_capacity_J_per_K_mol_atoms": {"50 K": 0.9, "100 K": 4.0, "200 K": 10.1, "298 K": 14.6, "600 K": 21.0, "1000 K": 23.4}, "isochoric_specific_heat_at_298_K_J_per_g_K": 0.563, "mean_on_site_force_constant_N_per_m": {"Y": 255, "Ni": 243, "B": 472, "O": 343}, "rms_displacement_along_one_axis_at_298_K_Å": {"Y": 0.056, "Ni": 0.059, "B": 0.059, "O": 0.062}, "rms_displacement_along_one_axis_at_0_K_Å": {"Y": 0.033, "Ni": 0.037, "B": 0.048, "O": 0.049}, "rms_displacement_by_axis_at_298_K_Å": {"Y": {"a": 0.06, "b": 0.056, "c": 0.053}, "Ni": {"a": 0.056, "b": 0.066, "c": 0.054}, "B": {"a": 0.057, "b": 0.06, "c": 0.058}, "O": {"a": 0.06, "b": 0.065, "c": 0.061}}}, "structure": {"cell": {"a": 4.516, "b": 7.241, "c": 9.372, "beta": 91.37}, "sites": [["Y", "4e", 0.0041, 0.1011, 0.6653], ["Ni", "2a", 0, 0, 0], ["B", "4e", 0.4639, 0.0966, 0.1601], ["B", "4e", 0.4716, 0.7363, 0.0856], ["O", "4e", 0.2236, 0.5964, 0.3344], ["O", "4e", 0.2509, 0.6095, 0.0401], ["O", "4e", 0.3222, 0.5913, 0.6423], ["O", "4e", 0.3285, 0.1714, 0.2939], ["O", "4e", 0.3326, 0.2061, 0.0362]], "relaxed_in": "r²SCAN+U (U = 2.4 eV on Ni)", "starting_structure": "a guess, made by putting other elements into another crystal's structure, and relaxing or resizing it with learned potentials"}, "ground_state": {"method": "r²SCAN+U", "program": "dft", "energy_above_hull_meV_per_atom": 0, "magnetic_order": "ferromagnetic", "kind_of_order_is_decided_in_this_method": false}, "notes_on_the_results": {"notes": ["The zone's boundary is listed only where a wave doubles the cell. The softest mode there has 48% of its kinetic energy on Y, 29% on O and 16% on Ni, and moves the atoms mostly along b.", "The forces are those of its calculated ferromagnetic order at 0 K.", "The remaining notes are on the crystal's structure and ground state.", "The magnetic order is undecided, since the lowest states are too close to rank with confidence.", "The gap depends on the order: in r²SCAN+U and on the same k-points, another state, with opposed spins and no net moment, has a gap that is 0.09 eV wider."]}, "run_times": {"this_property": ["r²SCAN+U single point, 240 runs (spin-polarised): from 19 s (34 atoms, 32 k-points) to 1.7 min (68 atoms, 16 k-points) on 16 vCPUs (Intel Xeon), summing to 3.2 h.", "PBEsol+U single point (34 atoms, 36 k-points, spin-polarised): 26 s on 4 vCPUs (Intel Xeon).", "PBEsol+U single point (34 atoms, 120 k-points, spin-polarised): 21 s on 16 vCPUs (Intel Xeon).", "PBEsol+U relaxation (34 atoms, 36 k-points, spin-polarised, 6 steps): 19 s on 16 vCPUs (Intel Xeon).", "PBEsol+U single point with band energies, 3 runs (34 atoms, 120 k-points, spin-polarised): from 26 s (bands at 10 k-points) to 50 s (bands at 90 k-points) on 16 vCPUs (Intel Xeon), summing to 1.8 min.", "PBEsol+U DFPT permittivity and Born charges with their ground state (34 atoms, 36 k-points, further k-points of its own for the field's response, spin-polarised): 80 s on 16 vCPUs (Intel Xeon).", "phonopy, phonon spectrum and thermal properties from given force constants (34 atoms): 34 s on 4 vCPUs (Intel Xeon).", "phonopy, phonon density of states from given force constants (34 atoms): 9 s on 4 vCPUs (Intel Xeon).", "phonopy, phonon dispersion from given force constants (34 atoms): 2 s on 4 vCPUs (Intel Xeon).", "Together these used 53 vCPU-hours."]}}